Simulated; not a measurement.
{"formula": "SrVCoAs2", "space_group": "I-4m2", "property": "magnetic moments under pressure", "method": {"name": "r²SCAN, from cells of slightly less and more volume with the shape and atoms relaxed, at 0 K", "program": "dft", "known_error": "In our tests of r²SCAN on three strongly magnetic metals, the net moment's fall with pressure was within 12% of the measured one in two of them, but three times too small in YFe₂, and in 29 crystals whose d ln m/d ln V was 1 or more, another meta-GGA found no magnetic order in half, and typically differed by a factor of two in the rest."}, "notes": ["The remaining notes are on the crystal's structure and ground state.", "r²SCAN puts the magnetic metals Cr, Fe and Co too low in energy beside many of their compounds, so one that has been made can seem unstable, most of all where that element is among its competing phases.", "r²SCAN can give a metal moments that are too large, or that the real one lacks, and can choose the wrong order."], "structure": {"cell": {"a": 3.912, "c": 13.088}, "sites": [["Sr", "2a", 0, 0, 0], ["V", "2c", 0, 0.5, 0.25], ["Co", "2d", 0, 0.5, 0.75], ["As", "4e", 0, 0, 0.3619]], "relaxed_in": "r²SCAN", "starting_structure": "a calculated one from the Alexandria database"}, "values": {"log_moment_slope_with_log_volume": 1.33, "hydrostatic_bulk_modulus_GPa": 65.7}, "ground_state": {"method": "r²SCAN", "program": "dft", "energy_above_hull_meV_per_atom": 39, "magnetic_order": "ferrimagnetic"}, "notes_on_the_results": {"notes": ["With 2% less and more volume (steps of 0.02 in ln V), and the shape and atoms relaxed, in the same magnetic order, the pressure changes by +1.37 and −1.26 GPa, which is a bulk modulus of 65.7 GPa. Each 1% of volume changes a by 0.30% and c by 0.41%.", "The integral of the spin density's size, which is 0.81 μB per atom, changes by −2.75% when squeezed and by +2.57% when stretched, so d ln m/d ln V is 1.33."]}, "run_times": {"this_property": ["r²SCAN relaxation in a fixed cell, 5 runs (5 atoms, 972 k-points, spin-polarised): from 9 s (1 step) to 22 s (2 steps) on 16 vCPUs, summing to 73 s."]}}